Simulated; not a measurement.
{"formula": "HfZr2NiRu2Al3", "space_group": "Amm2", "property": "Bader charges", "method": {"name": "r²SCAN, with Bader's analysis of the density", "program": "our DFT code", "known_error": "In our tests on over 100 crystals, our DFT code's and VASP's mean charges of an element differed by 0.01 e in the median, and by about 0.3 e at most, in perchlorates, where our DFT code's match a calculation with all the electrons."}, "notes": ["A Bader charge is not an oxidation state: in a salt it's usually smaller, and in an alloy it also counts how the atoms share the space.", "Our own script averages the atoms' charges, and gives any maximum of the density on a bond between two like atoms of a non-metal or metalloid to those atoms.", "Electrons between the atoms, as in an electride, count as an atom's unless the density has a maximum there.", "The values leave out spin–orbit coupling."], "values": {"mean_charges_e": {"Hf": 1.52, "Zr": 1.5, "Ni": -3.03, "Ru": -2.46, "Al": 1.14}, "mean_basin_volumes_Å3": {"Hf": 14.0, "Zr": 13.9, "Ni": 24.6, "Ru": 25.7, "Al": 10.3}}, "structure": {"cell": {"a": 3.37, "b": 12.317, "c": 7.158}, "sites": [["Hf", "2a", 0, 0, 0], ["Zr", "4d", 0, 0.2027, 0.3957], ["Ni", "2a", 0, 0, 0.598], ["Ru", "4e", 0.5, 0.1651, 0.0974], ["Al", "2b", 0.5, 0, 0.3501], ["Al", "4e", 0.5, 0.123, 0.7216]], "relaxed_in": "r²SCAN", "starting_structure": "a calculated one from the Open Quantum Materials Database"}, "ground_state": {"method": "r²SCAN", "program": "our DFT code", "energy_above_hull_meV_per_atom": 62, "magnetic_order": "none"}, "run_times": {"this_property": ["Our DFT code, r²SCAN single point with Bader charges (9 atoms, 600 k-points): 58 s on 4 vCPUs (AMD EPYC)."]}}